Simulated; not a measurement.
{"formula": "PdTi6N4", "space_group": "Cmcm", "property": "Bader charges", "method": {"name": "r²SCAN, with Bader's analysis of the density", "program": "our DFT code", "known_error": "In our tests on over 100 crystals, our DFT code's and VASP's mean charges of an element differed by 0.01 e in the median, and by about 0.3 e at most, in perchlorates, where our DFT code's match a calculation with all the electrons."}, "notes": ["Sites are numbered by element in the order of the structure's list, and are given only where an element's atoms differ by 0.05 e or more.", "A Bader charge is not an oxidation state: in a salt it's usually smaller, and in an alloy it also counts how the atoms share the space.", "Our own script averages the atoms' charges, and gives any maximum of the density on a bond between two like atoms of a non-metal or metalloid to those atoms.", "Electrons between the atoms, as in an electride, count as an atom's unless the density has a maximum there."], "structure": {"cell": {"a": 3.037, "b": 10.279, "c": 16.011}, "sites": [["Pd", "4c", 0, 0.1629, 0.25], ["Ti", "4a", 0, 0, 0], ["Ti", "4c", 0, 0.8599, 0.25], ["Ti", "8f", 0, 0.2785, 0.0777], ["Ti", "8f", 0, 0.4645, 0.6468], ["N", "8f", 0, 0.0932, 0.6203], ["N", "8f", 0, 0.3627, 0.5392]], "relaxed_in": "r²SCAN", "starting_structure": "a calculated one from the Alexandria database"}, "values": {"mean_charges_e": {"Pd": -1.92, "Ti": 1.56, "N": -1.86}, "charges_of_unlike_sites_e": {"Ti1": 1.73, "Ti2": 1.12, "Ti3": 1.72, "Ti4": 1.54}, "mean_basin_volumes_Å3": {"Pd": 23.2, "Ti": 9.2, "N": 11.7}}, "ground_state": {"method": "r²SCAN", "program": "our DFT code", "energy_above_hull_meV_per_atom": 29, "magnetic_order": "none"}, "run_times": {"this_property": ["Our DFT code, r²SCAN single point with Bader charges (22 atoms, 441 k-points): 37 s on 16 vCPUs (Intel Xeon)."]}}